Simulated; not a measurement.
{"formula": "LiCa4B3N6", "space_group": "Im-3m", "property": "electronic permittivity and Born charges", "method": {"name": "HSE06 perturbation theory, with the ions held, on the structure from r²SCAN", "program": "dft", "known_error": "In our tests of HSE06 on 19 crystals without moments, the electronic permittivity was typically 2% from the measured one, and at worst 35% too low."}, "notes": ["The indices and the reflectance, at normal incidence, hold well below the gap and above the vibrations, and the polarisability is by Clausius and Mossotti's relation.", "Tensors have x along a and y in the plane of a and b, and a Born tensor is that of the atom at its site's listed position, with a row for each direction of the field.", "The structure's stability wasn't tested in HSE06.", "The remaining notes are on the crystal's structure and ground state.", "The gap in r²SCAN is typically 20 to 30% too narrow, by our tests."], "structure": {"cell": {"a": 7.085}, "sites": [["Li", "2a", 0, 0, 0], ["Ca", "8c", 0.25, 0.25, 0.25], ["B", "6b", 0, 0.5, 0.5], ["N", "12e", 0.312, 0, 0]], "relaxed_in": "r²SCAN", "starting_structure": "a measured one from the Crystallography Open Database"}, "values": {"electronic_permittivity": 3.92, "refractive_index": 1.98, "principal_refractive_indices": [1.979, 1.979, 1.979], "birefringence": 0.0, "reflectance_below_the_gap": 0.108, "electronic_polarisability_Å3_per_formula_unit": 20.9, "electronic_permittivity_tensor": [[3.92, 0, 0], [0, 3.92, 0], [0, 0, 3.92]], "born_charges_e": [{"site": "Li", "mean": 1.32}, {"site": "Ca", "mean": 2.37, "tensor": [[2.37, -0.08, -0.08], [-0.08, 2.37, -0.08], [-0.08, -0.08, 2.37]]}, {"site": "B", "mean": 0.85, "tensor": [[3.03, 0, 0], [0, -0.25, 0], [0, 0, -0.25]]}, {"site": "N", "mean": -2.22, "tensor": [[-2.9, 0, 0], [0, -1.88, 0], [0, 0, -1.88]]}]}, "ground_state": {"method": "r²SCAN", "program": "dft", "energy_above_hull_meV_per_atom": 0, "magnetic_order": "none"}, "run_times": {"this_property": ["HSE06 single point (14 atoms, 3×3×3 k-mesh): 9 s on 16 vCPUs (Intel Xeon).", "HSE06 DFPT permittivity and Born charges with their ground state (14 atoms, 3×3×3 k-mesh, further k-points of its own for the field's response): 28 s on 16 vCPUs (Intel Xeon).", "Together these used 9.9 vCPU-minutes."]}}